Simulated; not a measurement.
{"material": "amorphous Tm₀.₉Hf₀.₁O₁.₅₅ on 4H-SiC", "family": "amorphous insulators on GaN and silicon carbide", "design": {"channel": "4H-SiC", "host": "Tm", "guest": "Hf", "share": 0.1, "nitrogen": 0}, "what": "one periodic stack of partly crystallised Tm₀.₉Hf₀.₁O₁.₅₅ and 4H-SiC(0001), with two interfaces", "formula": "Hf4Tm32C120H24O68Si120", "method": "Quenched from the melt with the learned potential PET-MAD, and partly relaxed in r²SCAN (our DFT code) with the channel's inner planes held. The barriers use this stack's line-up, HSE06 edges for the channel, and dielectric-dependent PBE0 edges for the vibrating glass. The channel is two mirrored halves, whose backs are capped with hydrogen and face each other across a gap.", "check_against_measurements": {"summary": "Barriers for holes were compared with 18 photoemission values from three groups, mostly of simple oxides on GaN. A change of insulator within one group's values was 0.63 eV off, against 1.03 eV for predicting no change, but among the metal oxides alone it was hardly better than predicting no change. Barriers for electrons failed the same check (1.6 eV off, no better than no change), and oxynitrides, the interface's own dipole and the other properties are unchecked.", "properties": {"barrier for holes": {"bar": "missed, with an error in a change of 0.63 eV, where 0.5 was allowed and predicting no change gives 1.03", "least_change_taken_as_resolved": "0.65 eV"}}, "failed": {"barrier for electrons": "an error in a change of 1.63 eV, against a bar of 0.50 and 1.60 for predicting no change"}}, "known_limit": "Against 12 measured cases on GaN and SiC, ten of this method's conduction edges were within about 0.8 eV, as often high as low. MgO's was about 3 eV too low, and that of an oxide of Al and Ti 1.5 eV too high. So a change in the barrier for electrons between insulators was no better than predicting none. Where our DFT code holds a lanthanide's 4f shell in the core, it uses pslibrary's PAW files with an added f projector. That projector was set by agreement with VASP, so a repeat in VASP isn't wholly independent.", "caveats": ["The learned potential treated Tm as Lu. DFT has Tm with its 4f shell in the core, so the edges leave out any 4f levels.", "By our own rule, a cell is partly crystallised if its cations' strongest Bragg peak is over half a perfect crystal's. Glassy ones have 0.15 to 0.4 of it, and some lie between.", "The hybrid's gaps of these glasses can miss those of real films by about 2 eV either way. Silica's is 9.9 eV against a measured 8.9 (Afanas'ev and Stesmans, 2000), and MgO's barriers on GaN are 2.3 eV for holes and 0.1 for electrons, against a measured 1.2 and 2.8 (Supardan and colleagues, 2019)."], "quench_ps": 13.8, "partly_crystallised": true, "strongest_bragg_peak_of_the_cations": 0.506, "barriers_ev": {"electrons": 0.215, "holes": 2.516}, "r2scan_gap_at_one_k_point_ev": 1.919, "largest_force_left_ev_angstrom": 0.116, "structure_from_learned_potential": {"lattice_angstrom": [[9.228, 5.328, 0.0], [-9.228, 5.328, 0.0], [0.0, 0.0, 44.437]], "sites_fractional": [["Si", 0.0038, 0.5061, 0.6152], ["Si", 0.1735, 0.8407, 0.6171], ["Si", 0.9985, 0.0006, 0.6177], ["Si", 0.1597, 0.3314, 0.6166], ["Si", 0.3364, 0.6686, 0.6181], ["Si", 0.3347, 0.1709, 0.6154], ["Si", 0.5026, 0.4987, 0.6167], ["Si", 0.6674, 0.833, 0.6186], ["Si", 0.5049, 0.0117, 0.6162], ["Si", 0.6737, 0.3382, 0.6168], ["Si", 0.8379, 0.6695, 0.6179], ["Si", 0.8325, 0.1666, 0.6167], ["C", 0.1725, 0.6724, 0.6028], ["C", 0.3357, 0.0047, 0.6018], ["C", 0.1647, 0.1673, 0.6027], ["C", 0.3334, 0.4994, 0.6038], ["C", 0.5024, 0.8377, 0.6042], ["C", 0.5039, 0.3352, 0.6022], ["C", 0.6687, 0.6678, 0.6036], ["C", 0.8323, 0.9992, 0.6031], ["C", 0.6712, 0.1717, 0.6018], ["C", 0.8368, 0.5052, 0.6022], ["C", 0.0032, 0.8361, 0.6034], ["C", 0.9978, 0.335, 0.602], ["Si", 0.1681, 0.668, 0.5602], ["Si", 0.3335, 0.0005, 0.5598], ["Si", 0.1659, 0.1665, 0.5601], ["Si", 0.3332, 0.4999, 0.5606], ["Si", 0.5005, 0.8341, 0.5608], ["Si", 0.5008, 0.3337, 0.5599], ["Si", 0.6672, 0.667, 0.5606], ["Si", 0.8328, 0.9995, 0.5605], ["Si", 0.6676, 0.1676, 0.5598], ["Si", 0.8336, 0.501, 0.56], ["Si", 0.0004, 0.8337, 0.5605], ["Si", 0.9993, 0.3333, 0.5598], ["C", 0.1667, 0.5, 0.546], ["C", 0.3333, 0.8333, 0.546], ["C", 0.1667, 1.0, 0.546], ["C", 0.3333, 0.3333, 0.546], ["C", 0.5, 0.6667, 0.546], ["C", 0.5, 0.1667, 0.546], ["C", 0.6667, 0.5, 0.546], ["C", 0.8333, 0.8333, 0.546], ["C", 0.6667, 1.0, 0.546], ["C", 0.8333, 0.3333, 0.546], ["C", 0.0, 0.6667, 0.546], ["C", 0.0, 0.1667, 0.546], ["Si", 0.1667, 0.5, 0.5034], ["Si", 0.3333, 0.8333, 0.5034], ["Si", 0.1667, 1.0, 0.5034], ["Si", 0.3333, 0.3333, 0.5034], ["Si", 0.5, 0.6667, 0.5034], ["Si", 0.5, 0.1667, 0.5034], ["Si", 0.6667, 0.5, 0.5034], ["Si", 0.8333, 0.8333, 0.5034], ["Si", 0.6667, 1.0, 0.5034], ["Si", 0.8333, 0.3333, 0.5034], ["Si", 0.0, 0.6667, 0.5034], ["Si", 0.0, 0.1667, 0.5034], ["C", 0.1667, 0.6667, 0.4892], ["C", 0.3333, 0.0, 0.4892], ["C", 0.1667, 0.1667, 0.4892], ["C", 0.3333, 0.5, 0.4892], ["C", 0.5, 0.8333, 0.4892], ["C", 0.5, 0.3333, 0.4892], ["C", 0.6667, 0.6667, 0.4892], ["C", 0.8333, 0.0, 0.4892], ["C", 0.6667, 0.1667, 0.4892], ["C", 0.8333, 0.5, 0.4892], ["C", 0.0, 0.8333, 0.4892], ["C", 0.0, 0.3333, 0.4892], ["Si", 0.1667, 0.6667, 0.4467], ["Si", 0.3333, 0.0, 0.4467], ["Si", 0.1667, 0.1667, 0.4467], ["Si", 0.3333, 0.5, 0.4467], ["Si", 0.5, 0.8333, 0.4467], ["Si", 0.5, 0.3333, 0.4467], ["Si", 0.6667, 0.6667, 0.4467], ["Si", 0.8333, 0.0, 0.4467], ["Si", 0.6667, 0.1667, 0.4467], ["Si", 0.8333, 0.5, 0.4467], ["Si", 0.0, 0.8333, 0.4467], ["Si", 0.0, 0.3333, 0.4467], ["C", 1.0, 0.5, 0.4327], ["C", 0.1667, 0.8333, 0.4327], ["C", 0.0, 0.0, 0.4327], ["C", 0.1667, 0.3333, 0.4327], ["C", 0.3333, 0.6667, 0.4327], ["C", 0.3333, 0.1667, 0.4327], ["C", 0.5, 0.5, 0.4327], ["C", 0.6667, 0.8333, 0.4327], ["C", 0.5, 1.0, 0.4327], ["C", 0.6667, 0.3333, 0.4327], ["C", 0.8333, 0.6667, 0.4327], ["C", 0.8333, 0.1667, 0.4327], ["Si", 1.0, 0.5, 0.3901], ["Si", 0.1667, 0.8333, 0.3901], ["Si", 0.0, 0.0, 0.3901], ["Si", 0.1667, 0.3333, 0.3901], ["Si", 0.3333, 0.6667, 0.3901], ["Si", 0.3333, 0.1667, 0.3901], ["Si", 0.5, 0.5, 0.3901], ["Si", 0.6667, 0.8333, 0.3901], ["Si", 0.5, 1.0, 0.3901], ["Si", 0.6667, 0.3333, 0.3901], ["Si", 0.8333, 0.6667, 0.3901], ["Si", 0.8333, 0.1667, 0.3901], ["C", 0.1667, 0.6667, 0.3759], ["C", 0.3333, 0.0, 0.3759], ["C", 0.1667, 0.1667, 0.3759], ["C", 0.3333, 0.5, 0.3759], ["C", 0.5, 0.8333, 0.3759], ["C", 0.5, 0.3333, 0.3759], ["C", 0.6667, 0.6667, 0.3759], ["C", 0.8333, 0.0, 0.3759], ["C", 0.6667, 0.1667, 0.3759], ["C", 0.8333, 0.5, 0.3759], ["C", 0.0, 0.8333, 0.3759], ["C", 0.0, 0.3333, 0.3759], ["H", 0.1667, 0.6667, 0.3518], ["H", 0.3333, 0.0, 0.3518], ["H", 0.1667, 0.1667, 0.3518], ["H", 0.3333, 0.5, 0.3518], ["H", 0.5, 0.8333, 0.3518], ["H", 0.5, 0.3333, 0.3518], ["H", 0.6667, 0.6667, 0.3518], ["H", 0.8333, 0.0, 0.3518], ["H", 0.6667, 0.1667, 0.3518], ["H", 0.8333, 0.5, 0.3518], ["H", 0.0, 0.8333, 0.3518], ["H", 0.0, 0.3333, 0.3518], ["Si", 0.9951, 0.5032, 0.9993], ["Si", 0.1637, 0.8319, 0.9982], ["Si", 0.9949, 0.9976, 0.9995], ["Si", 0.1625, 0.3327, 0.9999], ["Si", 0.3264, 0.6646, 0.0005], ["Si", 0.3288, 0.1628, 0.0006], ["Si", 0.4937, 0.5001, 0.9997], ["Si", 0.6597, 0.83, 0.9996], ["Si", 0.4961, 0.9951, 0.0006], ["Si", 0.6592, 0.3291, 0.9998], ["Si", 0.8293, 0.6676, 0.9994], ["Si", 0.8299, 0.1705, 0.0011], ["C", 0.1619, 0.6669, 0.0143], ["C", 0.3302, 0.9972, 0.014], ["C", 0.1619, 0.1647, 0.0135], ["C", 0.3277, 0.4983, 0.0143], ["C", 0.4956, 0.8298, 0.0145], ["C", 0.4946, 0.3318, 0.014], ["C", 0.6629, 0.6664, 0.014], ["C", 0.8288, 0.9993, 0.0134], ["C", 0.6614, 0.1648, 0.0144], ["C", 0.8266, 0.4983, 0.0134], ["C", 0.9974, 0.8331, 0.0134], ["C", 0.9976, 0.3357, 0.0139], ["Si", 0.1658, 0.6669, 0.0565], ["Si", 0.3326, 0.9992, 0.0565], ["Si", 0.1658, 0.1663, 0.0565], ["Si", 0.3323, 0.4997, 0.0567], ["Si", 0.4993, 0.8326, 0.0568], ["Si", 0.4993, 0.3332, 0.0565], ["Si", 0.6662, 0.6668, 0.0565], ["Si", 0.8326, 0.9996, 0.0564], ["Si", 0.6657, 0.1666, 0.0568], ["Si", 0.8322, 0.4998, 0.0563], ["Si", 0.9998, 0.8333, 0.0562], ["Si", 0.0001, 0.3343, 0.0566], ["C", 0.1667, 0.5, 0.0707], ["C", 0.3333, 0.8333, 0.0707], ["C", 0.1667, 1.0, 0.0707], ["C", 0.3333, 0.3333, 0.0707], ["C", 0.5, 0.6667, 0.0707], ["C", 0.5, 0.1667, 0.0707], ["C", 0.6667, 0.5, 0.0707], ["C", 0.8333, 0.8333, 0.0707], ["C", 0.6667, 1.0, 0.0707], ["C", 0.8333, 0.3333, 0.0707], ["C", 0.0, 0.6667, 0.0707], ["C", 0.0, 0.1667, 0.0707], ["Si", 0.1667, 0.5, 0.1133], ["Si", 0.3333, 0.8333, 0.1133], ["Si", 0.1667, 1.0, 0.1133], ["Si", 0.3333, 0.3333, 0.1133], ["Si", 0.5, 0.6667, 0.1133], ["Si", 0.5, 0.1667, 0.1133], ["Si", 0.6667, 0.5, 0.1133], ["Si", 0.8333, 0.8333, 0.1133], ["Si", 0.6667, 1.0, 0.1133], ["Si", 0.8333, 0.3333, 0.1133], ["Si", 0.0, 0.6667, 0.1133], ["Si", 0.0, 0.1667, 0.1133], ["C", 0.1667, 0.6667, 0.1275], ["C", 0.3333, 0.0, 0.1275], ["C", 0.1667, 0.1667, 0.1275], ["C", 0.3333, 0.5, 0.1275], ["C", 0.5, 0.8333, 0.1275], ["C", 0.5, 0.3333, 0.1275], ["C", 0.6667, 0.6667, 0.1275], ["C", 0.8333, 0.0, 0.1275], ["C", 0.6667, 0.1667, 0.1275], ["C", 0.8333, 0.5, 0.1275], ["C", 0.0, 0.8333, 0.1275], ["C", 0.0, 0.3333, 0.1275], ["Si", 0.1667, 0.6667, 0.17], ["Si", 0.3333, 0.0, 0.17], ["Si", 0.1667, 0.1667, 0.17], ["Si", 0.3333, 0.5, 0.17], ["Si", 0.5, 0.8333, 0.17], ["Si", 0.5, 0.3333, 0.17], ["Si", 0.6667, 0.6667, 0.17], ["Si", 0.8333, 0.0, 0.17], ["Si", 0.6667, 0.1667, 0.17], ["Si", 0.8333, 0.5, 0.17], ["Si", 0.0, 0.8333, 0.17], ["Si", 0.0, 0.3333, 0.17], ["C", 1.0, 0.5, 0.184], ["C", 0.1667, 0.8333, 0.184], ["C", 0.0, 0.0, 0.184], ["C", 0.1667, 0.3333, 0.184], ["C", 0.3333, 0.6667, 0.184], ["C", 0.3333, 0.1667, 0.184], ["C", 0.5, 0.5, 0.184], ["C", 0.6667, 0.8333, 0.184], ["C", 0.5, 1.0, 0.184], ["C", 0.6667, 0.3333, 0.184], ["C", 0.8333, 0.6667, 0.184], ["C", 0.8333, 0.1667, 0.184], ["Si", 1.0, 0.5, 0.2266], ["Si", 0.1667, 0.8333, 0.2266], ["Si", 0.0, 0.0, 0.2266], ["Si", 0.1667, 0.3333, 0.2266], ["Si", 0.3333, 0.6667, 0.2266], ["Si", 0.3333, 0.1667, 0.2266], ["Si", 0.5, 0.5, 0.2266], ["Si", 0.6667, 0.8333, 0.2266], ["Si", 0.5, 1.0, 0.2266], ["Si", 0.6667, 0.3333, 0.2266], ["Si", 0.8333, 0.6667, 0.2266], ["Si", 0.8333, 0.1667, 0.2266], ["C", 0.1667, 0.6667, 0.2408], ["C", 0.3333, 0.0, 0.2408], ["C", 0.1667, 0.1667, 0.2408], ["C", 0.3333, 0.5, 0.2408], ["C", 0.5, 0.8333, 0.2408], ["C", 0.5, 0.3333, 0.2408], ["C", 0.6667, 0.6667, 0.2408], ["C", 0.8333, 0.0, 0.2408], ["C", 0.6667, 0.1667, 0.2408], ["C", 0.8333, 0.5, 0.2408], ["C", 0.0, 0.8333, 0.2408], ["C", 0.0, 0.3333, 0.2408], ["H", 0.1667, 0.6667, 0.2649], ["H", 0.3333, 0.0, 0.2649], ["H", 0.1667, 0.1667, 0.2649], ["H", 0.3333, 0.5, 0.2649], ["H", 0.5, 0.8333, 0.2649], ["H", 0.5, 0.3333, 0.2649], ["H", 0.6667, 0.6667, 0.2649], ["H", 0.8333, 0.0, 0.2649], ["H", 0.6667, 0.1667, 0.2649], ["H", 0.8333, 0.5, 0.2649], ["H", 0.0, 0.8333, 0.2649], ["H", 0.0, 0.3333, 0.2649], ["O", 0.3326, 0.7682, 0.7644], ["O", 0.0018, 0.6447, 0.7682], ["Tm", 0.2313, 0.485, 0.8713], ["Tm", 0.1346, 0.5695, 0.7455], ["O", 0.8692, 0.1898, 0.7169], ["Tm", 0.1949, 0.109, 0.8081], ["O", 0.3223, 0.1512, 0.9635], ["O", 0.2258, 0.7283, 0.7094], ["O", 0.0763, 0.7087, 0.8862], ["O", 0.1114, 0.4138, 0.7799], ["O", 0.8395, 0.0457, 0.8415], ["Tm", 0.8175, 0.9993, 0.6869], ["O", 0.2177, 0.8154, 0.8254], ["O", 0.8312, 0.1607, 0.6537], ["Tm", 0.4687, 0.4151, 0.7452], ["O", 0.8276, 0.1777, 0.9641], ["O", 0.6698, 0.824, 0.656], ["O", 0.6828, 0.3436, 0.6531], ["O", 0.9923, 0.0001, 0.6547], ["O", 0.1518, 0.4238, 0.7135], ["Tm", 0.9331, 0.892, 0.7485], ["Tm", 0.1781, 0.1762, 0.9324], ["O", 0.16, 0.3317, 0.9624], ["Tm", 0.6668, 0.3167, 0.8173], ["Tm", 0.4723, 0.132, 0.9348], ["O", 0.7492, 0.8087, 0.7201], ["O", 0.0542, 0.8446, 0.7152], ["O", 0.4073, 0.4867, 0.8457], ["Tm", 0.3073, 0.4516, 0.8021], ["O", 0.0393, 0.9296, 0.8367], ["Tm", 0.231, 0.9164, 0.8697], ["O", 0.276, 0.2766, 0.774], ["O", 0.5047, 0.4921, 0.6541], ["O", 0.9018, 0.5713, 0.8307], ["O", 0.0102, 0.5178, 0.6517], ["Tm", 0.3164, 0.4595, 0.6809], ["Tm", 0.7957, 0.4653, 0.7514], ["O", 0.8454, 0.6713, 0.6552], ["O", 0.7923, 0.2859, 0.7779], ["O", 0.5389, 0.088, 0.8243], ["Tm", 0.4104, 0.8685, 0.6822], ["O", 0.0296, 0.4377, 0.8913], ["Tm", 0.0049, 0.7685, 0.9275], ["Hf", 0.0121, 0.7533, 0.8077], ["O", 0.5871, 0.9465, 0.7152], ["O", 0.138, 0.9464, 0.7756], ["Tm", 0.7299, 0.0954, 0.752], ["Tm", 0.652, 0.0474, 0.863], ["Tm", 0.9359, 0.2479, 0.8107], ["Tm", 0.7279, 0.8557, 0.8149], ["Tm", 0.5242, 0.7549, 0.7436], ["O", 0.8147, 0.5723, 0.9054], ["Tm", 0.245, 0.8922, 0.741], ["Tm", 0.4624, 0.8172, 0.9293], ["Tm", 0.6478, 0.4894, 0.9377], ["O", 0.6254, 0.9087, 0.7807], ["Tm", 0.1701, 0.0492, 0.6859], ["O", 0.9874, 0.9999, 0.9616], ["Tm", 0.4274, 0.875, 0.8081], ["O", 0.6557, 0.8376, 0.9621], ["O", 0.9403, 0.4955, 0.7144], ["O", 0.6687, 0.9669, 0.9077], ["O", 0.9956, 0.513, 0.9628], ["O", 0.3344, 0.1776, 0.6521], ["O", 0.1362, 0.3252, 0.6532], ["O", 0.6435, 0.3161, 0.9625], ["O", 0.5087, 0.039, 0.6523], ["O", 0.1615, 0.8317, 0.9616], ["Hf", 0.4332, 0.3373, 0.8691], ["O", 0.8392, 0.7689, 0.7899], ["O", 0.019, 0.0644, 0.7148], ["O", 0.1849, 0.8529, 0.6543], ["O", 0.3171, 0.1491, 0.8485], ["O", 0.6036, 0.3903, 0.7778], ["O", 0.1279, 0.2593, 0.8302], ["O", 0.8277, 0.6707, 0.9625], ["O", 0.3199, 0.6637, 0.9638], ["O", 0.1228, 0.9857, 0.9025], ["O", 0.4943, 0.5062, 0.9635], ["O", 0.4708, 0.3094, 0.9123], ["Tm", 0.0258, 0.6798, 0.6833], ["Tm", 0.5104, 0.2467, 0.6833], ["O", 0.2315, 0.3056, 0.8905], ["O", 0.644, 0.4454, 0.7143], ["O", 0.4773, 0.5866, 0.7126], ["O", 0.8213, 0.2925, 0.847], ["Tm", 0.04, 0.0954, 0.8678], ["Hf", 0.8161, 0.0221, 0.9399], ["Hf", 0.8967, 0.5048, 0.8732], ["O", 0.4955, 0.9867, 0.9636], ["O", 0.5464, 0.8367, 0.8407], ["O", 0.969, 0.1225, 0.9101], ["O", 0.4759, 0.5842, 0.7745], ["Tm", 0.9629, 0.3484, 0.6827], ["O", 0.3428, 0.667, 0.6552], ["O", 0.6341, 0.394, 0.8587], ["O", 0.923, 0.0903, 0.7741], ["Tm", 0.1428, 0.4933, 0.9361], ["Tm", 0.0976, 0.2458, 0.7422], ["Tm", 0.6701, 0.6377, 0.6859], ["O", 0.3688, 0.0408, 0.7073], ["O", 0.3198, 0.2794, 0.7077], ["O", 0.4233, 0.978, 0.8983], ["O", 0.3283, 0.6239, 0.9055]]}, "structure_after_r2scan": {"lattice_angstrom": [[9.228, 5.328, 0.0], [-9.228, 5.328, 0.0], [0.0, 0.0, 44.437]], "sites_fractional": [["Si", 0.0038, 0.5036, 0.6148], ["Si", 0.1743, 0.8392, 0.6168], ["Si", 0.9995, 0.999, 0.6174], ["Si", 0.16, 0.3293, 0.6162], ["Si", 0.3363, 0.6657, 0.6179], ["Si", 0.3351, 0.1693, 0.6151], ["Si", 0.5037, 0.4964, 0.6164], ["Si", 0.6671, 0.8308, 0.6186], ["Si", 0.5052, 0.011, 0.616], ["Si", 0.675, 0.3365, 0.6163], ["Si", 0.8397, 0.6678, 0.6176], ["Si", 0.8322, 0.1639, 0.6167], ["C", 0.1726, 0.6705, 0.6028], ["C", 0.336, 0.0034, 0.6017], ["C", 0.1654, 0.1661, 0.6026], ["C", 0.3342, 0.4976, 0.6037], ["C", 0.5024, 0.8363, 0.6044], ["C", 0.5044, 0.3335, 0.602], ["C", 0.6696, 0.6664, 0.6038], ["C", 0.8328, 0.9974, 0.6033], ["C", 0.6718, 0.1698, 0.6016], ["C", 0.8375, 0.5037, 0.6019], ["C", 0.004, 0.8349, 0.6033], ["C", 0.998, 0.333, 0.602], ["Si", 0.1682, 0.6678, 0.5602], ["Si", 0.3335, 0.0002, 0.5597], ["Si", 0.1659, 0.166, 0.5601], ["Si", 0.3332, 0.4992, 0.5605], ["Si", 0.5005, 0.8339, 0.5608], ["Si", 0.501, 0.3332, 0.5599], ["Si", 0.6675, 0.6666, 0.5606], ["Si", 0.8328, 0.999, 0.5605], ["Si", 0.6678, 0.1672, 0.5598], ["Si", 0.8337, 0.5007, 0.5599], ["Si", 0.0007, 0.8334, 0.5605], ["Si", 0.999, 0.3327, 0.5598], ["C", 0.1667, 0.5, 0.546], ["C", 0.3333, 0.8333, 0.546], ["C", 0.1667, 1.0, 0.546], ["C", 0.3333, 0.3333, 0.546], ["C", 0.5, 0.6667, 0.546], ["C", 0.5, 0.1667, 0.546], ["C", 0.6667, 0.5, 0.546], ["C", 0.8333, 0.8333, 0.546], ["C", 0.6667, 1.0, 0.546], ["C", 0.8333, 0.3333, 0.546], ["C", 0.0, 0.6667, 0.546], ["C", 0.0, 0.1667, 0.546], ["Si", 0.1667, 0.5, 0.5034], ["Si", 0.3333, 0.8333, 0.5034], ["Si", 0.1667, 1.0, 0.5034], ["Si", 0.3333, 0.3333, 0.5034], ["Si", 0.5, 0.6667, 0.5034], ["Si", 0.5, 0.1667, 0.5034], ["Si", 0.6667, 0.5, 0.5034], ["Si", 0.8333, 0.8333, 0.5034], ["Si", 0.6667, 1.0, 0.5034], ["Si", 0.8333, 0.3333, 0.5034], ["Si", 0.0, 0.6667, 0.5034], ["Si", 0.0, 0.1667, 0.5034], ["C", 0.1667, 0.6667, 0.4892], ["C", 0.3333, 0.0, 0.4892], ["C", 0.1667, 0.1667, 0.4892], ["C", 0.3333, 0.5, 0.4892], ["C", 0.5, 0.8333, 0.4892], ["C", 0.5, 0.3333, 0.4892], ["C", 0.6667, 0.6667, 0.4892], ["C", 0.8333, 0.0, 0.4892], ["C", 0.6667, 0.1667, 0.4892], ["C", 0.8333, 0.5, 0.4892], ["C", 0.0, 0.8333, 0.4892], ["C", 0.0, 0.3333, 0.4892], ["Si", 0.1667, 0.6667, 0.4467], ["Si", 0.3333, 0.0, 0.4467], ["Si", 0.1667, 0.1667, 0.4467], ["Si", 0.3333, 0.5, 0.4467], ["Si", 0.5, 0.8333, 0.4467], ["Si", 0.5, 0.3333, 0.4467], ["Si", 0.6667, 0.6667, 0.4467], ["Si", 0.8333, 0.0, 0.4467], ["Si", 0.6667, 0.1667, 0.4467], ["Si", 0.8333, 0.5, 0.4467], ["Si", 0.0, 0.8333, 0.4467], ["Si", 0.0, 0.3333, 0.4467], ["C", 1.0, 0.5, 0.4327], ["C", 0.1667, 0.8333, 0.4327], ["C", 0.0, 0.0, 0.4327], ["C", 0.1667, 0.3333, 0.4327], ["C", 0.3333, 0.6667, 0.4327], ["C", 0.3333, 0.1667, 0.4327], ["C", 0.5, 0.5, 0.4327], ["C", 0.6667, 0.8333, 0.4327], ["C", 0.5, 1.0, 0.4327], ["C", 0.6667, 0.3333, 0.4327], ["C", 0.8333, 0.6667, 0.4327], ["C", 0.8333, 0.1667, 0.4327], ["Si", 1.0, 0.5, 0.3901], ["Si", 0.1667, 0.8333, 0.3901], ["Si", 0.0, 0.0, 0.3901], ["Si", 0.1667, 0.3333, 0.3901], ["Si", 0.3333, 0.6667, 0.3901], ["Si", 0.3333, 0.1667, 0.3901], ["Si", 0.5, 0.5, 0.3901], ["Si", 0.6667, 0.8333, 0.3901], ["Si", 0.5, 1.0, 0.3901], ["Si", 0.6667, 0.3333, 0.3901], ["Si", 0.8333, 0.6667, 0.3901], ["Si", 0.8333, 0.1667, 0.3901], ["C", 0.1667, 0.6667, 0.3759], ["C", 0.3333, 0.0, 0.3759], ["C", 0.1667, 0.1667, 0.3759], ["C", 0.3333, 0.5, 0.3759], ["C", 0.5, 0.8333, 0.3759], ["C", 0.5, 0.3333, 0.3759], ["C", 0.6667, 0.6667, 0.3759], ["C", 0.8333, 0.0, 0.3759], ["C", 0.6667, 0.1667, 0.3759], ["C", 0.8333, 0.5, 0.3759], ["C", 0.0, 0.8333, 0.3759], ["C", 0.0, 0.3333, 0.3759], ["H", 0.1667, 0.6667, 0.3518], ["H", 0.3333, 0.0, 0.3518], ["H", 0.1667, 0.1667, 0.3518], ["H", 0.3333, 0.5, 0.3518], ["H", 0.5, 0.8333, 0.3518], ["H", 0.5, 0.3333, 0.3518], ["H", 0.6667, 0.6667, 0.3518], ["H", 0.8333, 0.0, 0.3518], ["H", 0.6667, 0.1667, 0.3518], ["H", 0.8333, 0.5, 0.3518], ["H", 0.0, 0.8333, 0.3518], ["H", 0.0, 0.3333, 0.3518], ["Si", 0.996, 0.5032, 0.9994], ["Si", 0.1662, 0.8318, 0.9988], ["Si", 0.9969, 0.9968, 0.9998], ["Si", 0.1641, 0.3324, 0.0001], ["Si", 0.3279, 0.6643, 0.0008], ["Si", 0.331, 0.1629, 0.001], ["Si", 0.4951, 0.4999, 0.9998], ["Si", 0.6613, 0.8294, 0.9999], ["Si", 0.4976, 0.9942, 0.001], ["Si", 0.6612, 0.3282, 0.0001], ["Si", 0.8309, 0.6674, 0.9997], ["Si", 0.8311, 0.1698, 0.0007], ["C", 0.1633, 0.6664, 0.0145], ["C", 0.332, 0.9973, 0.0142], ["C", 0.1635, 0.1645, 0.0135], ["C", 0.3292, 0.498, 0.0144], ["C", 0.4968, 0.8292, 0.0146], ["C", 0.4965, 0.3319, 0.014], ["C", 0.6644, 0.6662, 0.014], ["C", 0.8305, 0.9992, 0.0133], ["C", 0.6633, 0.1642, 0.0144], ["C", 0.8279, 0.498, 0.0135], ["C", 0.9989, 0.8326, 0.0135], ["C", 0.9984, 0.3353, 0.0137], ["Si", 0.1659, 0.6666, 0.0565], ["Si", 0.333, 0.999, 0.0566], ["Si", 0.1661, 0.1662, 0.0565], ["Si", 0.3325, 0.4995, 0.0566], ["Si", 0.4994, 0.8322, 0.0569], ["Si", 0.4996, 0.3332, 0.0565], ["Si", 0.6663, 0.6666, 0.0564], ["Si", 0.8328, 0.9995, 0.0564], ["Si", 0.666, 0.1663, 0.0568], ["Si", 0.8323, 0.4995, 0.0563], ["Si", 0.0, 0.8331, 0.0563], ["Si", 0.0001, 0.3342, 0.0564], ["C", 0.1667, 0.5, 0.0707], ["C", 0.3333, 0.8333, 0.0707], ["C", 0.1667, 1.0, 0.0707], ["C", 0.3333, 0.3333, 0.0707], ["C", 0.5, 0.6667, 0.0707], ["C", 0.5, 0.1667, 0.0707], ["C", 0.6667, 0.5, 0.0707], ["C", 0.8333, 0.8333, 0.0707], ["C", 0.6667, 1.0, 0.0707], ["C", 0.8333, 0.3333, 0.0707], ["C", 0.0, 0.6667, 0.0707], ["C", 0.0, 0.1667, 0.0707], ["Si", 0.1667, 0.5, 0.1133], ["Si", 0.3333, 0.8333, 0.1133], ["Si", 0.1667, 1.0, 0.1133], ["Si", 0.3333, 0.3333, 0.1133], ["Si", 0.5, 0.6667, 0.1133], ["Si", 0.5, 0.1667, 0.1133], ["Si", 0.6667, 0.5, 0.1133], ["Si", 0.8333, 0.8333, 0.1133], ["Si", 0.6667, 1.0, 0.1133], ["Si", 0.8333, 0.3333, 0.1133], ["Si", 0.0, 0.6667, 0.1133], ["Si", 0.0, 0.1667, 0.1133], ["C", 0.1667, 0.6667, 0.1275], ["C", 0.3333, 0.0, 0.1275], ["C", 0.1667, 0.1667, 0.1275], ["C", 0.3333, 0.5, 0.1275], ["C", 0.5, 0.8333, 0.1275], ["C", 0.5, 0.3333, 0.1275], ["C", 0.6667, 0.6667, 0.1275], ["C", 0.8333, 0.0, 0.1275], ["C", 0.6667, 0.1667, 0.1275], ["C", 0.8333, 0.5, 0.1275], ["C", 0.0, 0.8333, 0.1275], ["C", 0.0, 0.3333, 0.1275], ["Si", 0.1667, 0.6667, 0.17], ["Si", 0.3333, 0.0, 0.17], ["Si", 0.1667, 0.1667, 0.17], ["Si", 0.3333, 0.5, 0.17], ["Si", 0.5, 0.8333, 0.17], ["Si", 0.5, 0.3333, 0.17], ["Si", 0.6667, 0.6667, 0.17], ["Si", 0.8333, 0.0, 0.17], ["Si", 0.6667, 0.1667, 0.17], ["Si", 0.8333, 0.5, 0.17], ["Si", 0.0, 0.8333, 0.17], ["Si", 0.0, 0.3333, 0.17], ["C", 1.0, 0.5, 0.184], ["C", 0.1667, 0.8333, 0.184], ["C", 0.0, 0.0, 0.184], ["C", 0.1667, 0.3333, 0.184], ["C", 0.3333, 0.6667, 0.184], ["C", 0.3333, 0.1667, 0.184], ["C", 0.5, 0.5, 0.184], ["C", 0.6667, 0.8333, 0.184], ["C", 0.5, 1.0, 0.184], ["C", 0.6667, 0.3333, 0.184], ["C", 0.8333, 0.6667, 0.184], ["C", 0.8333, 0.1667, 0.184], ["Si", 1.0, 0.5, 0.2266], ["Si", 0.1667, 0.8333, 0.2266], ["Si", 0.0, 0.0, 0.2266], ["Si", 0.1667, 0.3333, 0.2266], ["Si", 0.3333, 0.6667, 0.2266], ["Si", 0.3333, 0.1667, 0.2266], ["Si", 0.5, 0.5, 0.2266], ["Si", 0.6667, 0.8333, 0.2266], ["Si", 0.5, 1.0, 0.2266], ["Si", 0.6667, 0.3333, 0.2266], ["Si", 0.8333, 0.6667, 0.2266], ["Si", 0.8333, 0.1667, 0.2266], ["C", 0.1667, 0.6667, 0.2408], ["C", 0.3333, 0.0, 0.2408], ["C", 0.1667, 0.1667, 0.2408], ["C", 0.3333, 0.5, 0.2408], ["C", 0.5, 0.8333, 0.2408], ["C", 0.5, 0.3333, 0.2408], ["C", 0.6667, 0.6667, 0.2408], ["C", 0.8333, 0.0, 0.2408], ["C", 0.6667, 0.1667, 0.2408], ["C", 0.8333, 0.5, 0.2408], ["C", 0.0, 0.8333, 0.2408], ["C", 0.0, 0.3333, 0.2408], ["H", 0.1667, 0.6667, 0.2649], ["H", 0.3333, 0.0, 0.2649], ["H", 0.1667, 0.1667, 0.2649], ["H", 0.3333, 0.5, 0.2649], ["H", 0.5, 0.8333, 0.2649], ["H", 0.5, 0.3333, 0.2649], ["H", 0.6667, 0.6667, 0.2649], ["H", 0.8333, 0.0, 0.2649], ["H", 0.6667, 0.1667, 0.2649], ["H", 0.8333, 0.5, 0.2649], ["H", 0.0, 0.8333, 0.2649], ["H", 0.0, 0.3333, 0.2649], ["O", 0.3413, 0.7633, 0.7644], ["O", 0.0106, 0.6403, 0.7684], ["Tm", 0.2375, 0.4817, 0.8717], ["Tm", 0.1422, 0.5646, 0.7453], ["O", 0.8791, 0.1838, 0.7169], ["Tm", 0.2008, 0.1022, 0.8082], ["O", 0.3257, 0.1509, 0.9639], ["O", 0.2341, 0.7245, 0.709], ["O", 0.0832, 0.7036, 0.8875], ["O", 0.1205, 0.4094, 0.7802], ["O", 0.8485, 0.0411, 0.8419], ["Tm", 0.8232, 0.9943, 0.6864], ["O", 0.2258, 0.8083, 0.826], ["O", 0.8317, 0.1559, 0.6538], ["Tm", 0.4745, 0.4087, 0.7445], ["O", 0.8296, 0.1744, 0.9636], ["O", 0.6682, 0.8209, 0.6562], ["O", 0.6857, 0.3426, 0.6526], ["O", 0.9948, 0.9971, 0.6546], ["O", 0.1567, 0.419, 0.7133], ["Tm", 0.9394, 0.8835, 0.7485], ["Tm", 0.1826, 0.1753, 0.9332], ["O", 0.1614, 0.33, 0.9626], ["Tm", 0.6737, 0.311, 0.8174], ["Tm", 0.4748, 0.1293, 0.9355], ["O", 0.7541, 0.8026, 0.7199], ["O", 0.0616, 0.8386, 0.7154], ["O", 0.4136, 0.482, 0.8459], ["Tm", 0.3157, 0.4463, 0.8018], ["O", 0.044, 0.9216, 0.8368], ["Tm", 0.2396, 0.9112, 0.8704], ["O", 0.2845, 0.2707, 0.7742], ["O", 0.5077, 0.4878, 0.6539], ["O", 0.9106, 0.5657, 0.8313], ["O", 0.0107, 0.513, 0.6515], ["Tm", 0.3197, 0.4556, 0.6802], ["Tm", 0.8038, 0.4626, 0.7513], ["O", 0.8509, 0.6697, 0.6551], ["O", 0.8028, 0.2834, 0.7781], ["O", 0.5468, 0.0817, 0.8242], ["Tm", 0.4203, 0.8651, 0.6814], ["O", 0.0329, 0.4319, 0.8919], ["Tm", 0.0094, 0.7664, 0.9286], ["Hf", 0.0202, 0.7465, 0.808], ["O", 0.5943, 0.9434, 0.7154], ["O", 0.1453, 0.939, 0.7757], ["Tm", 0.7414, 0.0909, 0.7524], ["Tm", 0.6621, 0.0436, 0.8635], ["Tm", 0.9444, 0.2416, 0.8109], ["Tm", 0.7393, 0.8496, 0.8156], ["Tm", 0.5327, 0.7503, 0.7434], ["O", 0.8186, 0.5719, 0.9053], ["Tm", 0.2543, 0.8883, 0.7405], ["Tm", 0.4696, 0.8151, 0.9302], ["Tm", 0.6512, 0.4886, 0.9383], ["O", 0.6355, 0.902, 0.7812], ["Tm", 0.1732, 0.041, 0.6851], ["O", 0.9915, 0.998, 0.9619], ["Tm", 0.4368, 0.8683, 0.8084], ["O", 0.6585, 0.8364, 0.9623], ["O", 0.9475, 0.491, 0.7145], ["O", 0.6763, 0.9587, 0.9075], ["O", 0.9981, 0.5152, 0.9628], ["O", 0.3353, 0.1768, 0.6519], ["O", 0.1372, 0.3227, 0.653], ["O", 0.646, 0.3146, 0.9627], ["O", 0.5096, 0.0391, 0.6523], ["O", 0.1661, 0.8331, 0.9621], ["Hf", 0.4392, 0.3327, 0.8693], ["O", 0.8462, 0.7593, 0.7901], ["O", 0.023, 0.0547, 0.7148], ["O", 0.1873, 0.8513, 0.6543], ["O", 0.3219, 0.1433, 0.8492], ["O", 0.6084, 0.3798, 0.7771], ["O", 0.1367, 0.2553, 0.8303], ["O", 0.8302, 0.6701, 0.9627], ["O", 0.3219, 0.663, 0.9641], ["O", 0.1324, 0.9833, 0.903], ["O", 0.4965, 0.5051, 0.9636], ["O", 0.4755, 0.3074, 0.9124], ["Tm", 0.032, 0.6754, 0.6828], ["Tm", 0.5134, 0.2425, 0.682], ["O", 0.2374, 0.3019, 0.8908], ["O", 0.6508, 0.4416, 0.7139], ["O", 0.4819, 0.5807, 0.7124], ["O", 0.8267, 0.285, 0.847], ["Tm", 0.05, 0.0916, 0.8683], ["Hf", 0.8226, 0.0189, 0.9403], ["Hf", 0.9023, 0.5018, 0.8741], ["O", 0.4984, 0.9847, 0.964], ["O", 0.5561, 0.8318, 0.8412], ["O", 0.9742, 0.1179, 0.9101], ["O", 0.4845, 0.5777, 0.7741], ["Tm", 0.9678, 0.3433, 0.682], ["O", 0.343, 0.661, 0.655], ["O", 0.6397, 0.3893, 0.8588], ["O", 0.9326, 0.0833, 0.7744], ["Tm", 0.1462, 0.494, 0.9369], ["Tm", 0.1076, 0.2396, 0.7413], ["Tm", 0.6743, 0.6324, 0.6851], ["O", 0.3751, 0.0366, 0.7065], ["O", 0.3194, 0.2731, 0.7081], ["O", 0.433, 0.9758, 0.8985], ["O", 0.3329, 0.6223, 0.9058]]}, "definitions": "The barrier for holes is the channel's valence edge less the insulator's, and that for electrons is the insulator's conduction edge less the channel's. By our own rule, the glass's valence edge passes over one filled level for every 20 anions, which in oxides usually puts it 0.2 to 0.7 eV under the highest, and with nitrogen can put it further. Its conduction edge passes over up to as many empty levels that are spread over fewer than ten atoms.", "run_times": ["r²SCAN and HSE06 on the channel's crystal in our DFT code (8 atoms): 8 s on 16 vCPUs (Intel Xeon).", "melt, quench and vibrations of the glass with PET-MAD, 6 runs (102 atoms): 2,178 to 2,396 s each on 4 vCPUs (AMD EPYC).", "r²SCAN relaxation of the glass in our DFT code, 6 runs (102 atoms): 205 to 801 s each on 16 vCPUs (Intel Xeon).", "levels of the glass in our DFT code, once with HSE06 and twice with dielectric-dependent PBE0, 6 runs (102 atoms): 375 to 832 s each on 16 vCPUs (Intel Xeon).", "melt and quench of the insulator on the channel with PET-MAD, 10 runs (272 atoms): 679 to 2,833 s each on 16 vCPUs (AMD EPYC, Intel Xeon).", "r²SCAN relaxation of the stack in our DFT code, 10 runs (368 atoms): 274 to 863 s each on 16 vCPUs (Intel Xeon)."]}